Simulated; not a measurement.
{"formula": "BaMgIn2Sn", "space_group": "Imm2", "property": "Bader charges", "method": {"name": "r²SCAN, with Bader's analysis of the density", "program": "our DFT code", "known_error": "In our tests on over 100 crystals, our DFT code's and VASP's mean charges of an element differed by 0.01 e in the median, and by about 0.3 e at most, in perchlorates, where our DFT code's match a calculation with all the electrons."}, "notes": ["Sites are numbered by element in the order of the structure's list, and are given only where an element's atoms differ by 0.05 e or more.", "A Bader charge is not an oxidation state: in a salt it's usually smaller, and in an alloy it also counts how the atoms share the space.", "Our own script averages the atoms' charges, and gives any maximum of the density on a bond between two like atoms of a non-metal or metalloid to those atoms.", "Electrons between the atoms, as in an electride, count as an atom's unless the density has a maximum there.", "The values leave out spin–orbit coupling."], "structure": {"cell": {"a": 4.945, "b": 4.939, "c": 12.252}, "sites": [["Ba", "2a", 0, 0, 0], ["Mg", "2b", 0, 0.5, 0.2519], ["In", "2a", 0, 0, 0.6216], ["In", "2b", 0, 0.5, 0.748], ["Sn", "2a", 0, 0, 0.3879]], "relaxed_in": "r²SCAN", "starting_structure": "a calculated one from the Alexandria database"}, "values": {"mean_charges_e": {"Ba": 1.25, "Mg": 1.39, "In": -0.66, "Sn": -1.31}, "charges_of_unlike_sites_e": {"In1": -1.09, "In2": -0.23}, "mean_basin_volumes_Å3": {"Ba": 30.3, "Mg": 9.4, "In": 34.2, "Sn": 41.5}}, "ground_state": {"method": "r²SCAN", "program": "our DFT code", "energy_above_hull_meV_per_atom": 43, "magnetic_order": "none"}, "run_times": {"this_property": ["Our DFT code, r²SCAN single point with Bader charges (5 atoms, 576 k-points): 16 s on 4 vCPUs (AMD EPYC)."]}}